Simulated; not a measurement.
{"material": "amorphous Ge₄₀Sb₂₉Se₃₁", "nominal_atomic_percent": {"Ge": 40.0, "Sb": 29.0, "Se": 31.0}, "how_its_cells_were_made": "A learned potential (a NEP) cooled 6 melts of about 100 atoms (starting temperature 1200 K) at 0.7 K/ps, under 0.3 GPa, and another, PET-MAD, annealed them. VASP, in r²SCAN+rVV10 without spin, then relaxed each glass's atoms and volume at 0 K. The melts were cooled under a load, which was chosen to bring six trial glasses near their measured densities. So fast a quench leaves more disorder than a real glass has, and the composition may really crystallise or unmix.", "cell": "Number 5 of 6. One cell's values scatter about the glass's.", "atoms_in_the_cell": {"Ge": 39, "Sb": 28, "Se": 30}, "structure": {"method": "A learned potential's quench, last relaxed in r²SCAN+rVV10 by our DFT code.", "cubic_cell_side_angstrom": 13.898, "positions_angstrom": {"Ge": [[3.36, 5.03, 6.33], [6.04, 3.88, 4.28], [5.8, 9.62, 4.51], [0.37, 1.21, 2.66], [11.71, 3.2, 6.53], [12.5, 0.88, 6.06], [5.94, 7.45, 7.81], [9.42, 8.17, 10.36], [10.4, 7.69, 0.26], [1.16, 13.46, 13.81], [0.31, 13.03, 7.29], [7.51, 11.11, 5.42], [11.67, 7.19, 10.01], [7.3, 0.11, 0.94], [12.07, 7.12, 7.56], [9.69, 3.78, 5.21], [6.35, 7.35, 5.26], [6.41, 1.67, 13.16], [13.28, 9.0, 11.04], [1.76, 4.45, 3.29], [13.25, 5.1, 6.66], [7.53, 5.88, 3.54], [10.78, 3.09, 8.84], [8.29, 2.09, 2.05], [7.96, 6.52, 11.44], [3.61, 10.47, 1.12], [9.02, 9.94, 6.92], [6.46, 3.45, 0.99], [8.81, 5.92, 13.66], [2.96, 2.42, 11.23], [6.84, 5.86, 1.17], [10.83, 11.49, 7.31], [11.44, 4.71, 10.7], [5.91, 10.37, 2.23], [9.86, 9.36, 12.46], [0.22, 2.95, 13.44], [0.04, 10.62, 9.14], [12.58, 10.52, 5.88], [13.78, 4.13, 11.23]], "Sb": [[1.16, 8.27, 12.92], [10.03, 7.72, 5.86], [7.94, 12.27, 10.54], [7.53, 9.72, 9.09], [5.85, 12.96, 2.83], [9.61, 13.12, 13.86], [12.48, 7.46, 1.91], [8.19, 2.94, 8.32], [5.84, 8.12, 11.7], [3.48, 10.38, 5.46], [0.01, 9.9, 1.09], [1.37, 4.09, 8.17], [10.01, 11.18, 2.1], [4.5, 11.66, 7.83], [10.84, 1.61, 1.3], [8.64, 2.04, 11.75], [7.03, 4.17, 10.57], [5.32, 1.26, 10.71], [10.14, 0.13, 7.07], [1.35, 6.1, 10.21], [3.54, 0.85, 4.97], [3.35, 8.12, 7.21], [4.81, 7.37, 0.45], [3.85, 5.07, 11.31], [7.53, 10.61, 12.83], [10.38, 3.85, 13.11], [3.15, 10.26, 12.3], [0.62, 1.89, 9.96]], "Se": [[8.03, 2.06, 4.5], [4.78, 2.76, 2.57], [4.83, 2.78, 6.22], [11.97, 10.49, 12.53], [6.62, 12.93, 6.7], [2.47, 1.95, 13.6], [5.05, 5.2, 8.19], [0.37, 5.97, 4.69], [9.84, 5.15, 3.27], [13.02, 0.89, 12.85], [1.68, 12.34, 11.67], [11.3, 0.77, 9.36], [4.45, 6.2, 4.25], [2.75, 9.68, 9.2], [12.07, 0.5, 3.65], [0.43, 11.86, 5.08], [8.82, 12.57, 3.97], [3.44, 12.82, 1.71], [3.36, 5.25, 13.87], [5.33, 12.59, 11.07], [2.15, 9.15, 2.54], [13.76, 8.85, 7.21], [11.36, 11.12, 9.53], [1.35, 2.34, 4.76], [12.37, 6.45, 13.33], [8.39, 5.05, 6.79], [2.77, 13.87, 7.4], [11.48, 9.18, 4.23], [8.12, 9.33, 1.94], [13.55, 3.55, 1.85]]}}, "density": {"method": "The volume that VASP's r²SCAN+rVV10 gave after the learned potential's quench.", "known_error": "It was about 4% under the measured density in 32 chalcogenide glasses and films.", "g_per_cm3": 5.33}, "thermal_conductivity": {"method": "Calculated by the harmonic theory of Allen and Feldman, in r²SCAN+rVV10 without spin, by our plane-wave PAW DFT code. That relaxed the cell's atoms again at its volume, to 0.003 eV/Å, and found its force constants by perturbation theory, at 300 eV and Γ. They were interpolated to 4×4×4 wavevectors, with the long-ranged forces of the Born charges. A mode's diffusivity sums its couplings to the others by the heat flux, and we gave that sum's delta function a Gaussian's standard deviation of 0.41 meV, which is four spacings of the lower half of the modes. The modes have Bose–Einstein statistics, and the structure is frozen at every temperature. Anharmonicity, the long free paths of sound waves, any electrons' heat and a film's interfaces are left out.", "known_error": "It usually reads low, and it failed its check on changes. For about 35 chalcogenide glasses and films at room temperature, it gave a median of about 0.75 of the measured value, and 0.6 to 1.15 for eight in ten. Most bulk selenides read about 0.7, as did Ge₂Sb₂Te₅, the best-measured film, while one laboratory's films and two Te-rich glasses mostly read high. It followed the changes among bulk Ge–Ga–Se glasses, but among like tellurides it did worse than assuming none. Other temperatures are unchecked, and many such glasses soften or crystallise below 600 K.", "cautions": ["Some of these results are doubtful; see the notes after them."], "at_300_k_w_per_m_k": 0.185, "along_x_y_and_z_at_300_k_w_per_m_k": [0.193, 0.182, 0.18], "by_temperature_w_per_m_k": {"100 K": 0.168, "150 K": 0.178, "200 K": 0.182, "250 K": 0.184, "300 K": 0.185, "400 K": 0.186, "500 K": 0.187, "600 K": 0.187}, "notes_on_the_results": {"cautions": ["In this cell, some interpolated modes away from Γ are imaginary, and are left out."]}}, "dielectric_response": {"method": "Perturbation theory in r²SCAN+rVV10 by our DFT code, on one shifted k-point, with the ions' part from the harmonic modes at Γ. One soft mode can dominate that part in a cell.", "known_error": "These weren't checked against measurements, and defect levels in a quenched cell's gap can inflate them. In 99 chalcogenide cells the electronic constant was a median 6% above that of a method in VASP, and the static one 9%. In this cell, the program warned that the k-points may be too few for this response.", "electronic_dielectric_constant": 19.3, "static_dielectric_constant": 35.7, "mean_born_charges_e": {"Ge": 1.26, "Sb": 0.86, "Se": -2.44}}, "run_times": ["r²SCAN+rVV10 relaxation, perturbation theory with a field and Allen–Feldman sums in our DFT code (97 atoms): 1,001 s on 16 vCPUs (AMD EPYC)."]}